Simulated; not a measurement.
{"formula": "GeSe", "space_group": "Pnma", "property": "a dopant's or impurity's charge states, levels and formation energy", "of": {"defect": "Sc on Ge's site"}, "series": ["Guests on Ge's site in GeSe (Pnma)", "Sc on Ge's site in different crystals"], "results": {"r²SCAN+rVV10": {"method": {"name": "r²SCAN+rVV10 supercell at one k-point, searched from several starting structures in PBEsol, corrected for its size, and set against HSE06's band edges, with the energies of the states that are stable or nearly so from a larger supercell of 96 atoms at four k-points", "program": "VASP 6.6.1 for the supercells and the alignment of the band edges, and our DFT code for the host's permittivities, gap in HSE06 and competing phases, with our own scripts for the search, the relaxations and the size correction", "known_error": "As it's run here, 16 levels of single donors were 0.12 eV from measured ones on average, or 39% of their mean depth. It gave no value for 4 more, which may be the harder ones. The tests of the method as it's run here weren't blind: the calculation, and our rules for which values count, were refined after results on those cases had been seen, though nothing was fitted to them. With earlier builds and no larger supercell, a blind test missed our pass mark on 20 donors, whose depths were 0.15 eV from measured ones on average (75% of the mean depth). Formation energies were checked only for 8 interstitial 3d metals in Si, and were 0.43 eV (16%) from measured ones on average, and mostly too low.", "formation_energies": "They are VASP's, all lowered by 0.01 eV, which is our DFT code's difference from it on single points at a charge of +1, each with its own elements. That is because VASP's PAW files here are lighter."}, "values": {"host_band_gap_in_HSE06_eV": 1.36, "stable_charges": [1, -1], "transition_levels": [{"charges": "+1/-1", "above_valence_band_eV": 1.23, "below_conduction_band_eV": 0.13}], "formation_energy_with_fermi_level_at_valence_band_top_eV": {"+1": 0.86, "0": 2.2, "-1": 3.31}, "formation_energy_with_fermi_level_in_mid_gap_eV": 1.54, "growth_for_these_energies": {"favours_the_defect": "most", "chemical_potentials_from_elements_at_0_K_eV": {"Sc": -4.28, "Ge": 0.0}, "in_equilibrium_with": ["the phases into which the crystal would decompose, in its place", "elemental Ge", "solid GeSe₂ from the Materials Project", "solid Sc₂Se₃ from the Materials Project"]}}, "bader_charges": {"method": "Bader's partition of r²SCAN+rVV10's density in our DFT code, on VASP's structures and spins, in units of e. They are usually much smaller than formal charges.", "by_the_cell's_charge": {"+1": {"guest": 1.76, "atom_that_it_replaces": 0.69, "nearest_neighbours": [{"element": "Ge", "count": 2, "mean_charge": 0.57, "in_the_perfect_crystal": 0.69}, {"element": "Se", "count": 6, "mean_charge": -0.77, "in_the_perfect_crystal": -0.69}]}, "−1": {"guest": 1.67, "atom_that_it_replaces": 0.69, "nearest_neighbours": [{"element": "Ge", "count": 2, "mean_charge": 0.29, "in_the_perfect_crystal": 0.69}, {"element": "Se", "count": 4, "mean_charge": -0.83, "in_the_perfect_crystal": -0.69}]}}}, "second_code": {"method": "Our DFT code repeated the stable states in r²SCAN+rVV10 as single points on VASP's structures and spins, with its own PAW files and its own energies of the elements. It then searched each for a lower electronic state, with the spin free and the atoms held. The structures, the band edges, any change in a larger supercell and any hydrogen-like estimate are taken from the first calculation, so those aren't checked.", "levels_above_valence_band": {"(+1/−1)": {"VASP_eV": 1.23, "dft_eV": 1.24, "difference_as_percent_of_the_gap": 0.5}}, "formation_energy_from_the_elements_in_mid_gap": {"VASP_eV": -2.73, "dft_eV": -2.74, "difference_as_percent": -0.3}, "search_by_charge": {"+1": "It found no state more than 0.05 eV lower.", "−1": "It found no state more than 0.05 eV lower."}}}, "HSE06": {"method": {"name": "HSE06 supercell at one k-point, with the atoms relaxed from where r²SCAN+rVV10 left them after a search in PBEsol, and corrected for its size, with r²SCAN+rVV10's changes of energy in a larger supercell of 96 atoms at four k-points", "program": "Our DFT code, after the semilocal runs in VASP 6.6.1, with our own scripts for the search, the relaxations and the size correction", "known_error": "As it's run here, 19 levels of single donors were 0.10 eV from measured ones on average, or 32% of their mean depth. It gave no value for 1 more, which may be the harder ones. The tests of the method as it's run here weren't blind: the calculation, and our rules for which values count, were refined after results on those cases had been seen, though nothing was fitted to them. With an earlier build of VASP, no larger supercell and the atoms held, a blind test missed our pass mark on 20 donors, whose depths were 0.13 eV from measured ones on average (59% of the mean depth)."}, "values": {"host_band_gap_eV": 1.37, "stable_charges": [1, 0, -1], "transition_levels": [{"charges": "+1/0", "above_valence_band_eV": 1.23, "below_conduction_band_eV": 0.13}, {"charges": "0/-1", "above_valence_band_eV": 1.3, "below_conduction_band_eV": 0.06}]}}, "DD-RSH-CAM": {"method": {"name": "DD-RSH-CAM supercell at one k-point, with the atoms relaxed from where r²SCAN+rVV10 left them after a search in PBEsol, and corrected for its size, with r²SCAN+rVV10's changes of energy in a larger supercell of 96 atoms at four k-points", "program": "Our DFT code, after the semilocal runs in VASP 6.6.1, with our own scripts for the search, the relaxations and the size correction", "known_error": "As it's run here, 20 levels of single donors were 0.15 eV from measured ones on average, or 50% of their mean depth, and mostly too deep. The tests of the method as it's run here weren't blind: the calculation, and our rules for which values count, were refined after results on those cases had been seen, though nothing was fitted to them. With an earlier build of VASP, no larger supercell and the atoms held, a blind test missed our pass mark on 17 donors, whose depths were 0.19 eV from measured ones on average (79% of the mean depth)."}, "values": {"host_band_gap_eV": 1.31, "stable_charges": [1, 0, -1], "transition_levels": [{"charges": "+1/0", "above_valence_band_eV": 1.23, "below_conduction_band_eV": 0.07}, {"charges": "0/-1", "above_valence_band_eV": 1.29, "below_conduction_band_eV": 0.02}]}}}, "formation_energy_from_the_elements_in_mid_gap": {"about": "The guest comes from its element at 0 K, and any atom that it replaces returns to its own, so no compound limits their chemical potentials. The Fermi level is in the middle of HSE06's gap, and each method has its own lowest charge there. The elements have r²SCAN's structures and magnetic orders in each method, but for weak moments and moves worth under 0.05 eV, and any change that r²SCAN found in a larger supercell is added in each. Unless it's noted otherwise, the r²SCAN and rev-vdW-DF2 values are VASP's, shifted by our DFT code's difference from it on single points in r²SCAN. The HSE06 value comes from the same code and supercells as its levels, with no dispersion forces. The rev-vdW-DF2 value comes from single points in VASP on r²SCAN's structures and spins, at each charge within 0.5 eV of the lowest in r²SCAN. HSE06's and rev-vdW-DF2's formation energies haven't been checked against measurements. HSE06's value rests on elemental Sc, and a hybrid is poorly suited to a metal with partly filled d bands.", "r²SCAN+rVV10": {"program": "VASP, shifted towards our DFT code", "charge": 1, "energy_eV": -2.74}, "HSE06": {"program": "our DFT code", "charge": 1, "energy_eV": -2.78, "by_charge_with_fermi_level_at_valence_band_top_eV": {"+1": -3.46, "0": -2.23, "−1": -0.92}}, "rev-vdW-DF2": {"program": "VASP, shifted towards our DFT code", "charge": 1, "energy_eV": -2.31}, "agreement": {"on_the_sign": "they agree", "spread_eV": 0.47, "spread_as_percent_of_the_mean_size": 18}}, "explaining_quantities": {"about": "These are for the first supercell, and the charges that came out stable, except those whose energy is only an estimate. Each functional relaxes from the last one's structure, and stops once it's predicted to gain under 8 meV more (16 in r²SCAN, after its first step), so distances may be a few hundredths of an Å off its own minimum, or still the last one's. One k-point can split bonds that should be equal, by as much as 6% for a soft centre in a narrow gap, and so a splitting of that size doesn't show a real distortion. A guest's move off its site may be false too. Orbitals are Kohn–Sham ones at the supercell's one k-point, which misses the band edges, and count from that functional's own valence-band top with no correction for the cell's charge, so they aren't transition levels. The nearest atoms needn't all be bonded.", "host_band_edges_on_r²SCAN+rVV10's_structure_with_the_mean_potentials_aligned": {"r²SCAN+rVV10": {"valence_band_top_eV": 0.0, "conduction_band_bottom_eV": 1.02}, "HSE06": {"valence_band_top_eV": -0.15, "conduction_band_bottom_eV": 1.21}}, "host_static_permittivity_in_r²SCAN_principal_values": [16.9, 17.6, 22.3], "r²SCAN+rVV10": {"moments_and_shares": "within VASP's atomic spheres", "nearest_atoms_of_the_replaced_atom_Å": {"Se": [2.54, 2.55, 2.56]}, "by_charge": {"+1": {"nearest_atoms_Å": {"Se": [2.71, 2.71, 3.13, 3.17, 3.18], "Ge": [3.07, 3.13]}, "guest_off_its_site_Å": 0.46, "largest_move_of_a_host_atom_Å": 0.26, "the_cell's_moment_μB": 0, "highest_filled_orbital": {"eV": -0.21, "percent_on_the_guest": 2}, "lowest_empty_orbital": {"eV": 1.26, "percent_on_the_guest": 44}}, "-1": {"nearest_atoms_Å": {"Se": [2.65, 2.75, 3.03], "Ge": [2.79, 2.81]}, "guest_off_its_site_Å": 0.47, "largest_move_of_a_host_atom_Å": 0.49, "the_cell's_moment_μB": 0, "highest_filled_orbital": {"eV": 0.43, "percent_on_the_guest": 16}, "lowest_empty_orbital": {"eV": 1.17, "percent_on_the_guest": 33}}}}, "HSE06": {"moments_and_shares": "Hirshfeld's and Voronoi's, in our DFT code", "nearest_atoms_of_the_replaced_atom_Å": {"Se": [2.53, 2.55, 2.56]}, "by_charge": {"+1": {"nearest_atoms_Å": {"Se": [3.16, 3.17, 3.21], "Ge": [3.12, 3.16]}, "guest_off_its_site_Å": 0.41, "largest_move_of_a_host_atom_Å": 0.23, "the_cell's_moment_μB": 0, "highest_filled_orbital": {"eV": -0.23, "percent_on_the_guest": 1}, "lowest_empty_orbital": {"eV": 1.66, "percent_on_the_guest": 18}}, "0": {"nearest_atoms_Å": {"Se": [2.7, 2.75, 3.04], "Ge": [3.02, 3.06]}, "guest_off_its_site_Å": 0.44, "largest_move_of_a_host_atom_Å": 0.22, "the_cell's_moment_μB": 1, "moment_on_the_guest_μB": 0.45, "highest_filled_orbital": {"eV": 1.03, "percent_on_the_guest": 40}, "lowest_empty_orbital": {"eV": 1.73, "percent_on_the_guest": 4}}, "-1": {"nearest_atoms_Å": {"Se": [2.63, 2.73, 2.89], "Ge": [2.8, 2.82]}, "guest_off_its_site_Å": 0.6, "largest_move_of_a_host_atom_Å": 0.52, "the_cell's_moment_μB": 0, "highest_filled_orbital": {"eV": 0.41, "percent_on_the_guest": 10}, "lowest_empty_orbital": {"eV": 1.55, "percent_on_the_guest": 17}}}}, "DD-RSH-CAM": {"moments_and_shares": "Hirshfeld's and Voronoi's, in our DFT code", "nearest_atoms_of_the_replaced_atom_Å": {"Se": [2.54, 2.56, 2.56]}, "by_charge": {"+1": {"nearest_atoms_Å": {"Se": [2.7, 3.15, 3.17, 3.19], "Ge": [3.11, 3.16]}, "guest_off_its_site_Å": 0.41, "largest_move_of_a_host_atom_Å": 0.25, "the_cell's_moment_μB": 0, "highest_filled_orbital": {"eV": -0.21, "percent_on_the_guest": 1}, "lowest_empty_orbital": {"eV": 1.63, "percent_on_the_guest": 12}}, "0": {"nearest_atoms_Å": {"Se": [2.74, 3.03], "Ge": [3.0, 3.05]}, "guest_off_its_site_Å": 0.43, "largest_move_of_a_host_atom_Å": 0.22, "the_cell's_moment_μB": 1, "moment_on_the_guest_μB": 0.31, "highest_filled_orbital": {"eV": 1.04, "percent_on_the_guest": 27}, "lowest_empty_orbital": {"eV": 1.64, "percent_on_the_guest": 6}}, "-1": {"nearest_atoms_Å": {"Se": [2.72, 2.99], "Ge": [2.83, 2.85]}, "guest_off_its_site_Å": 0.46, "largest_move_of_a_host_atom_Å": 0.5, "the_cell's_moment_μB": 0, "highest_filled_orbital": {"eV": 0.49, "percent_on_the_guest": 9}, "lowest_empty_orbital": {"eV": 1.53, "percent_on_the_guest": 13}}}}}, "structure": {"host": {"relaxed_in": "r²SCAN+rVV10", "relaxed_by": "our DFT code", "cell": {"a": 10.967, "b": 3.797, "c": 4.549}, "sites": [["Ge", "4c", 0.1245, 0.25, 0.1161], ["Se", "4c", 0.3517, 0.25, 0.9891]], "starting_structure": "a measured one from the Crystallography Open Database"}, "defect_in_r²SCAN+rVV10": {"supercell_vectors_Å": [[0.0, -3.797, -9.098], [0.0, -11.391, 0.0], [-10.967, 0.0, -4.549]], "the_16_nearest_atoms_from_the_guest_by_charge_Å": {"+1": [["Se", 0.59, 1.91, 1.79], ["Se", 0.56, -1.89, 1.86], ["Se", 2.7, 0.01, -0.29], ["Ge", -2.35, 1.81, -0.82], ["Ge", -2.33, -1.92, -0.82], ["Se", 0.69, -1.8, -2.47], ["Se", -2.46, -0.05, 2.0], ["Se", 0.66, 1.87, -2.49], ["Se", -2.66, -0.06, -2.52], ["Ge", 0.39, -3.84, 0.24], ["Ge", 0.42, 3.87, 0.2], ["Ge", 3.21, -1.82, -1.94], ["Ge", 3.19, 1.89, -1.94], ["Ge", 0.36, 0.02, -4.24], ["Ge", 3.03, -1.82, 2.58], ["Ge", 3.04, 1.91, 2.51]], "-1": [["Se", 0.72, 2.01, 1.55], ["Se", 0.68, -1.96, 1.65], ["Se", 2.66, 0.01, -0.71], ["Ge", -2.08, -1.47, -1.14], ["Ge", -2.06, 1.45, -1.25], ["Se", -2.43, -0.13, 1.81], ["Se", 0.78, -1.83, -3.01], ["Se", 0.79, 1.89, -3.03], ["Ge", 0.25, -3.81, -0.05], ["Ge", 0.41, 3.86, -0.15], ["Se", -2.57, -0.08, -3.16], ["Ge", 3.19, -1.85, 2.12], ["Ge", 3.21, 1.92, 2.11], ["Ge", 3.24, -1.86, -2.32], ["Ge", 0.4, 0.04, 4.42], ["Ge", -2.21, 1.85, 3.38]]}}}, "notes": {"on all the methods": ["Charges from +1 to −1 were calculated, in a supercell of 48 atoms whose images lie 9.9 Å apart. There, at one mean-value k-point, away from Γ, VASP relaxed 47 defect structures with PBEsol, and then, with r²SCAN+rVV10, the best at each charge that the defect held. A relaxation stops, often at its first step in the second functional, once it is predicted to gain under 4 meV more in the first or 8 meV in the second (16 after its first step), and that gain is counted. One that runs out of steps may have up to 50 meV left. The size correction (after Kumagai and Oba) uses a static permittivity of 17 to 22 by axis. Of the structures in PBEsol, 28 began from random distortions, at charges of +1, 0 and −1, and five of these came to no usable end. Where PBEsol left other forms near the best there, the lowest few were relaxed in r²SCAN+rVV10 too. Last, two in PBEsol began from the best structure of a nearby charge. That stage, with its finds carried to nearby charges, lowered the first supercell's own state by 0.73 eV at −1. Since the first supercell's size can decide between close structures, two more of them, at charges of 0 and −1, were relaxed in r²SCAN+rVV10 in a larger one too. For the charge −1 such a structure lies 0.37 eV (27% of HSE06's gap) below the earlier choice there, and 0.13 eV above it in the first supercell. It takes that one's place in both cells. Of those, one gave no usable comparison. A structure that was replaced didn't go on to the hybrids, in which it could be the lower.", "Only the nearest neighbours are listed, so longer bonds may be left out.", "Every value leaves out spin–orbit coupling, which in r²SCAN+rVV10 narrows the host's gap by 0.02 eV (2%).", "The host was relaxed with its symmetry kept. On a coarser k-mesh that both codes took, VASP's gap with the supercell's PAW files differs from our DFT code's in HSE06 by −0.004 eV (−0.3%), and in DD-RSH-CAM by +0.037 eV (+2.8%).", "DD-RSH-CAM's share of exact exchange comes from the electronic permittivity in r²SCAN, and wasn't made self-consistent. Fitted to the screening in the random-phase approximation on r²SCAN's bands, its inverse range is 1.23 Å⁻¹.", "The search can still miss a lower structure. In 91 settled defects of a random sample, twelve further random starting structures at each charge that they held lowered the least energy at some Fermi level by over 0.1 eV in 11, in r²SCAN's first supercell. The median of those falls was 0.4 eV (17% of the gap), and the largest 1.9 eV. Counting unstable charges too, 27 of 424 states fell by over 0.1 eV. This record's values include no such further random structures.", "To scale any error here, 0.1 eV is 7.4% of this crystal's gap in HSE06. The tests and other runs of ours that the methods' notes cite mostly used earlier builds of the programs."], "on r²SCAN+rVV10": ["Aligned by the mean electrostatic potential, HSE06's valence-band top lies 0.15 eV below r²SCAN+rVV10's, and its conduction-band bottom 0.19 eV above r²SCAN+rVV10's, whose gap is 1.02 eV with the supercell's settings. Unless it is said below, a deep level stays put while those edges move, so its depth changes by that edge's shift.", "With r²SCAN+rVV10, VASP also relaxed the states that are stable or nearly so in a larger supercell, of 96 atoms whose images lie 14.2 Å apart, and corrected them likewise. That changed their energies by +0.16 eV at +1, +0.11 eV at 0 and +0.22 eV at −1. In that cell they and the perfect crystal were last relaxed with four k-points in place of one, which by itself changed their energies by up to 0.02 eV, except that a state with a trapped or a widely spread carrier kept one, and takes that change from a state without it. The results include those changes, while the structures and the relaxation that follows a capture are the first cell's. Any other charge takes the change of the nearest one that was repeated, or of that one's earlier structure where the larger cell chose another. Counting from the valence-band top, and with the structures that the larger cell chose, the first cell alone gave (+1/−1) at 1.19 eV. A still larger cell might move the formation energy by up to as much again, either way.", "The level (+1/−1) takes more than one electron at once (negative U), and there the charge 0 lies 0.12 eV higher.", "These energies put the crystal 12 meV per atom above its competing phases of other formulas, which is within the functional's error, so it is taken as level with them, which narrows the chemical potentials' range or fixes them.", "The following capture's numbers are only for information, and aren't settled, since a carrier has a wide orbital, which so small a cell confines. At a charge of −1 the defect can capture a hole from the valence-band top, which frees 1.11 eV. The atoms then move, by 10.1 amu^½ Å in mass-weighted distance. Any error in HSE06's gap passes into these energies. This capture is at the level (0/−1), 1.11 eV above the valence-band top and 0.24 eV below the conduction-band bottom. That isn't among the levels above, since the state at a charge of 0 misses being stable by 0.12 eV where it comes nearest. In that state, with one unpaired electron and 54% of the atoms' spin on one Sc, it has 4 Se at 2.70 to 3.06 Å and 2 Ge at 3.00 to 3.03 Å, where Ge had 3 Se at 2.56 Å, and lies 0.4 Å off the site.", "Where Sc has a partly filled d or f shell, its levels are less sure, since r²SCAN misplaces such a shell.", "The chemical potentials rest on energies at 0 K in r²SCAN+rVV10, by our DFT code, of the elements, the host and any competing phases, each relaxed within its symmetry and searched for lower magnetic states in small cells. Those phases were picked from lists of known and predicted crystals by earlier calculations and learned potentials' estimates, so one may have been missed. Unmeasured cells that seem to be only the host with a little of the guest weren't counted."], "on HSE06": ["Our DFT code then relaxed the perfect cell and three of the defect's structures in HSE06, on the same lattice but without dispersion forces. The perfect cell's atoms moved by up to 0.01 Å, which gained 0.01 eV, and the defect's structures were given the same moves beforehand. The valence-band top and the gap of 1.37 eV are HSE06's by our DFT code for the crystal's own cell, whose atoms were relaxed likewise, but on a k-mesh and with its symmetry kept. That widened the gap by 0.01 eV.", "At each structure's end our DFT code searched for a lower electronic state, with the net spin free. The atoms were held in that search, so it can miss a state that is lower only once they have moved. For the states that count it found none more than 0.03 eV lower.", "With r²SCAN+rVV10, VASP also relaxed the states that are stable or nearly so in a larger supercell, of 96 atoms whose images lie 14.2 Å apart, and corrected them likewise. That changed their energies by +0.16 eV at +1, +0.11 eV at 0 and +0.22 eV at −1. In that cell they and the perfect crystal were last relaxed with four k-points in place of one, which by itself changed their energies by up to 0.02 eV, except that a state with a trapped or a widely spread carrier kept one, and takes that change from a state without it. HSE06 wasn't run in that cell, and its energies at those charges are given the same changes. Any other charge takes the change of the nearest one that was repeated, or of that one's earlier structure where the larger cell chose another.", "As the Fermi level rises through the gap, the defect's charge goes from +1 to 0, then −1. (+1/0) lies 1.23 eV above the valence-band top and 0.13 eV below the conduction-band bottom. (0/−1) lies 1.30 eV above the valence-band top and 0.06 eV below the conduction-band bottom.", "Counting from the valence-band top, the study from r²SCAN+rVV10's energies, in HSE06's gap of 1.36 eV on r²SCAN's structure, has (+1/−1) at 1.23 eV.", "The defect's own relaxation in HSE06 gained 0.02 eV at +1, 0.02 eV at 0 and 0.04 eV at −1.", "Where Sc has a partly filled d or f shell, its levels are less sure, since its starting structures and spins come from semilocal functionals, and a hybrid too can misplace such a shell.", "The charge 0 is stable by only 0.04 eV, which is within this method's error, so it may not be stable at all. The level (0/−1) lies so near the conduction-band bottom that the charge −1 may not be stable."], "on DD-RSH-CAM": ["Our DFT code then relaxed the perfect cell and three of the defect's structures in DD-RSH-CAM, on the same lattice but without dispersion forces. The perfect cell's atoms moved by up to 0.01 Å, which gained 0.00 eV, and the defect's structures were given the same moves beforehand. The valence-band top and the gap of 1.31 eV are DD-RSH-CAM's by our DFT code for the crystal's own cell, whose atoms were relaxed likewise, but on a k-mesh and with its symmetry kept. That hardly changed the gap. DD-RSH-CAM's share of exact exchange falls from 100% at short range to 8% at long range, which is the inverse of the crystal's electronic permittivity, and is half way between at 0.4 Å.", "At each structure's end our DFT code searched for a lower electronic state, with the net spin free. The atoms were held in that search, so it can miss a state that is lower only once they have moved. For the states that count it found none more than 0.03 eV lower.", "With r²SCAN+rVV10, VASP also relaxed the states that are stable or nearly so in a larger supercell, of 96 atoms whose images lie 14.2 Å apart, and corrected them likewise. That changed their energies by +0.16 eV at +1, +0.11 eV at 0 and +0.22 eV at −1. In that cell they and the perfect crystal were last relaxed with four k-points in place of one, which by itself changed their energies by up to 0.02 eV, except that a state with a trapped or a widely spread carrier kept one, and takes that change from a state without it. DD-RSH-CAM wasn't run in that cell, and its energies at those charges are given the same changes. Any other charge takes the change of the nearest one that was repeated, or of that one's earlier structure where the larger cell chose another.", "As the Fermi level rises through the gap, the defect's charge goes from +1 to 0, then −1. (+1/0) lies 1.23 eV above the valence-band top and 0.07 eV below the conduction-band bottom. (0/−1) lies 1.29 eV above the valence-band top and 0.02 eV below the conduction-band bottom.", "Counting from the valence-band top, the study from r²SCAN+rVV10's energies, in HSE06's gap of 1.4 eV, has (+1/−1) at 1.23 eV. That puts (+1/−1) 0.13 eV below HSE06's conduction-band bottom.", "The defect's own relaxation in DD-RSH-CAM gained 0.02 eV at +1, 0.02 eV at 0 and 0.03 eV at −1.", "Where Sc has a partly filled d or f shell, its levels are less sure, since its starting structures and spins come from semilocal functionals, and a hybrid too can misplace such a shell.", "The charge 0 is stable by only 0.03 eV, which is within this method's error, so it may not be stable at all. The level (0/−1) lies so near the conduction-band bottom that the charge −1 may not be stable."]}, "run_times": ["HSE06 single point, with a search for lower states, in our DFT code (48 atoms): 141 s on 8 vCPUs (AMD EPYC).", "HSE06 relaxation, with a search for lower states, in our DFT code, 4 runs (48 atoms): 84 to 757 s each on 8 vCPUs (AMD EPYC, Intel Xeon).", "HSE06 band edges of the host in our DFT code (8 atoms): 8 s on 16 vCPUs (AMD EPYC).", "HSE06 relaxation of the host's own cell in our DFT code (8 atoms): 38 s on 8 vCPUs (Intel Xeon).", "HSE06 band edges of the host in our DFT code (8 atoms): 20 s on 8 vCPUs (AMD EPYC).", "DD-RSH-CAM single point, with a search for lower states, in our DFT code (48 atoms): 209 s on 8 vCPUs (AMD EPYC).", "DD-RSH-CAM relaxation, with a search for lower states, in our DFT code, 4 runs (48 atoms): 121 to 570 s each on 8 vCPUs (AMD EPYC, Intel Xeon).", "DD-RSH-CAM band edges of the host in our DFT code (8 atoms): 10 s on 16 vCPUs (AMD EPYC).", "DD-RSH-CAM relaxation of the host's own cell in our DFT code (8 atoms): 96 s on 8 vCPUs (Intel Xeon).", "DD-RSH-CAM band edges of the host in our DFT code (8 atoms): 53 s on 8 vCPUs (Intel Xeon).", "HSE06 single point of a reference in our DFT code, 2 runs (2 atoms): 16 to 18 s each on 8 vCPUs (AMD EPYC).", "r²SCAN+rVV10 single point, with a search for lower states, in our DFT code, 3 runs (48 atoms): 36 to 92 s each on 8 vCPUs (AMD EPYC, Intel Xeon).", "r²SCAN+rVV10 single point of a reference in our DFT code, 2 runs (2 atoms): 3 to 8 s each on 8 vCPUs (AMD EPYC)."]}